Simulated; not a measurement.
{"formula": "ScMo5", "space_group": "C2/m", "property": "optical response and colour of a metal", "method": {"name": "r²SCAN", "program": "dft", "known_error": "In our tests on 21 metals, its reflectance near 633 nm missed the measured one by 4 percentage points in the median, but by 19 to 28 in copper, TiN and AuAl₂, and in an earlier test by 38 in VN."}, "notes": ["The spectrum is that of independent particles, without local fields or spin–orbit coupling. The free electrons' damping isn't calculated, but taken as 0.1 eV. The transitions between bands are smeared by 0.1 eV, and their lifetimes, which would smooth peaks and dips, are left out.", "A reflectance is a flat surface's at normal incidence, and the colour is that of its mirror reflection in daylight. They and ε are means over polarisations. The film is free-standing and has that mean ε, and the sunlight is AM1.5G. The sphere is far smaller than the wavelength, and a value for a range is a mean over photon energy. The dip is the lowest clear local minimum from 390 to 750 nm, and its place is only rough.", "The lowest plasmon is taken as the first energy at which ε₁ rises through zero with an ε₂ under 2, or under 5 if that zero is sharp. The strongest peak of energy loss can lie far higher. Over 8 eV ε₁ often grazes zero, so the plasmon can be many eV wide, and another zero could have counted. Its energy hasn't been tested against measurement."], "caution": "The crystal's structure or ground state is in some doubt; see the notes after the results.", "values": {"unscreened_plasma_energy_of_free_electrons_eV": 5.67, "least_unscreened_plasma_energy_over_polarisations_eV": 4.56, "polarisation_of_plasmon_and_onset": "in the direction in which the crystal conducts best", "lowest_plasmon_eV": 11.01, "interband_onset_eV": null, "reflectance_percent": {"450 nm": 57, "550 nm": 61, "633 nm": 63, "650 nm": 63}, "permittivity_at_633_nm": {"ε1": -2.0, "ε2": 34}, "dip_in_reflectance": {"wavelength_nm": 400, "reflectance_percent": 56}, "interband_ε2": {"0.5 eV": 90, "0.75 eV": 64, "1 eV": 46, "1.25 eV": 40, "1.5 eV": 38, "2 eV": 33, "3 eV": 24, "5 eV": 16}, "plasmonic_quality_−ε1/ε2_at_633_nm": 0.06, "colour_CIELAB": {"L*": 82, "a*": 0, "b*": 4, "C*": 4}, "sunlight_absorbed_by_an_opaque_piece_percent": 35, "daylight_through_a_10_nm_film_percent": 14, "width_of_hyperbolic_range_eV": 0.0, "absorption_of_a_small_sphere_in_water_um2_per_um3": {"400 to 700 nm": 9.7, "700 to 1350 nm": 3.5}, "mean_interband_ε2_from_800_to_2500_nm": 52}, "structure": {"cell": {"a": 10.158, "b": 3.178, "c": 6.367, "beta": 108.51}, "sites": [["Sc", "2a", 0, 0, 0], ["Mo", "2c", 0, 0, 0.5], ["Mo", "4i", 0.3266, 0, 0.1699], ["Mo", "4i", 0.3266, 0, 0.6558]], "relaxed_in": "r²SCAN", "starting_structure": "a calculated one from the Alexandria database"}, "ground_state": {"method": "r²SCAN", "program": "dft", "energy_above_hull_meV_per_atom": 43, "magnetic_order": "none"}, "notes_on_the_results": {"notes": ["The free electrons' plasma energy is 5.67 eV (6.3 along b, 6.0 at 7° from c and 4.6 nearly perpendicular to the bc plane). The plasmon is given for light polarised in the direction in which the crystal conducts best. That polarisation's ε₁ first rises through zero at 2.86 eV, but with an ε₂ of 24 that is too damped to count as a plasmon. The lowest zero that is sharp, or has little loss, is the plasmon at 11.01 eV.", "For light polarised in the direction in which the crystal conducts best, the ε₂ of the transitions between bands is already over 1 at 0.3 eV, the lowest energy that is looked at, so no onset is given. A clear window, in which it stays under 1 just above the plasmon, is looked for only where the plasmon lies under 5 eV.", "At 633 nm, by axis, ε is −4.4 + 33i along b, −4.1 + 34i nearly perpendicular to the bc plane and 2.5 + 33i at 4° from c. Depending on the polarisation, the reflectance runs from 60 to 64%, a contrast of 4 points.", "The absorption of a small sphere of it in water has no strong, clear peak between 0.5 and 5 eV, but rises to 30 μm² per μm³ by 5 eV. The sphere's plasmon needs ε₁ near −3.5 and a small ε₂.", "From 1.42 eV to 2.12 eV, ε₁ is negative for one polarisation and positive for another, and that is the widest of several such stretches. But to count as hyperbolic it has to be larger in size than ε₂ in both, and no such range is 0.05 eV wide. Within that stretch it comes nearest at 1.96 eV, where ε is −4.4 + 33i along b and 2.5 + 33i at 4° from c.", "The remaining notes are on the crystal's structure and ground state.", "Another structure of this formula, one from Alexandria in space group Cmmm, lies 21 meV per atom below the crystal."]}, "run_times": {"this_property": ["r²SCAN single point with independent-particle optics (6 atoms, 756 k-points, 102 bands, k·p interpolation between the k-points): 2.6 min on 4 vCPUs (Intel Xeon)."]}}